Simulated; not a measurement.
{"material": "Fe₂P on 3C-SiC(001)", "family": "contacts to silicon carbide", "design": {"semiconductor": "3C-SiC", "face": "(001)", "contact": "Fe2P"}, "name": "Fe₂P on 3C-SiC(001)", "semiconductor": "3C-SiC", "semiconductor_face": "(001)", "contact": "Fe2P", "contact_structure": "relaxed from COD 9012615", "contact_space_group": "P-62m", "spin": "collinear, started from parallel moments", "terminating_element": null, "segregated_element": null, "method": "Periodic cells of alternating semiconductor and contact, each with two interfaces and its own orientation of the contact, which takes the strain. The learned potential PET-MAD chose each cell's endings and arrangement. Our DFT code then relaxed all but the semiconductor's middle in r²SCAN (PAW, 480 eV). That build's own runs of the bulk crystals set its energies and levels against tables of the crystals' lattices, energies of formation and HSE06 band edges. Those tables and the comparison with measurements were made beforehand, with older builds of our DFT code. A barrier joins r²SCAN's Fermi level to the bulk's HSE06 band edges through the electrostatic potential in that middle, with spin–orbit coupling in the valence edge. It and the interface energy are means of the cell's two interfaces. The interface energy is against the bulk semiconductor and the strained contact, whose strain energy is r²SCAN's, at the chemical potentials given, which are in the middle of any range that is left free, and against the pure element for any added atoms. What any stress in that crystal adds to their difference is taken out. The comparison with measurements doesn't test that strain energy. The interface energy with no reservoir has each cell at the potentials that favour it least, of those that the two crystals allow. A relaxation has settled once its forces are under 0.12 eV/Å and the next step promises under 0.03 eV, or once they are under 0.35 eV/Å and two steps have gained under 0.03 eV.", "check_against_measurements": {"summary": "This method failed its comparison with measurements on such contacts. Against 8 published barriers of cleanly laid or reacted contacts on bare 6H-SiC, it was 0.39 eV off (root mean square), and 0.18 eV too high on average. Seven more, on oxygen-covered 3C-SiC, were 0.71 eV too low. Over all 15, the difference between two contacts was 0.51 eV off, which is worse than the 0.41 eV of predicting none, and had the right sign in only 12 of 23 pairs that differ by 0.2 eV or more. Most compounds, and interface energies, are unchecked. The calculated gaps are 0.11 to 0.14 eV under the measured ones in Hara's thesis (Kyoto University). So these values are this method's, and aren't known to be a real contact's.", "properties": {}}, "notes": ["with one cell, the barrier is that of the arrangement found, and another search could give a different one", "every interface is clean and at 0 K; the search lets the outer 3 to 4 Å of each crystal mix, which for a reactive metal can take up most or all of the contact, as that may be only 11 Å thick", "the search is short and can miss the lowest arrangement, and the barriers have no image lowering or band bending", "the k-mesh is shifted to leave out the zone's centre, so states at a band's very edge aren't sampled; a negative barrier means that the Fermi level lies in the band, and its size is rough", "VASP supplied the band edges' small steps from the k-mesh to the true extrema, and the spin–orbit shift"], "electron_barrier_eV": 0.44, "hole_barrier_eV": 1.78, "hse06_band_gap_eV": 2.22, "interface_energy_J_per_m2": 1.68, "interface_energy_with_no_reservoir_J_per_m2": 2.13, "values_are": "means over the cells", "cells_without_a_result": 0, "barrier_standard_error_eV": 0.27, "barrier_standard_error_is": "from the 0.27 eV by which such a contact's cells usually scatter", "chemical_potentials_against_the_elements_eV": {"Si": -0.36, "C": -0.36, "Fe": -0.23, "P": -0.46}, "cells": [{"contact_face": "(10-11)", "contact_strains_percent": [6.5, 1.7], "area_angstrom2": 37.9, "formula": "C40Fe29P16Si44", "electron_barrier_eV": 0.44, "hole_barrier_eV": 1.78, "interface_energy_J_per_m2": 1.68, "rough_electron_barriers_at_the_semiconductors_upper_and_lower_faces_from_the_field_in_its_middle_eV": [0.63, 0.25], "k_mesh": [6, 4, 1], "largest_force_eV_per_angstrom": 0.127, "relaxation_settled": true, "thickest_mixed_layer_angstrom": 0.0, "contact_atoms": 45, "contact_atoms_over_3.6_angstrom_from_the_semiconductors": 32, "structure_from_the_learned_potential": {"lattice_angstrom": [[-6.157, -0.0, 0.0], [-3.079, -6.157, 0.0], [1.095, -1.246, 37.031]], "species": ["P", "Fe", "Fe", "Fe", "Fe", "P", "Fe", "P", "P", "Fe", "Si", "Si", "Si", "Si", "C", "C", "C", "C", "Si", "Si", "Si", "Si", "C", "C", "C", "C", "Si", "Si", "Si", "Si", "C", "C", "C", "C", "Si", "Si", "Si", "Si", "C", "C", "C", "C", "Si", "Si", "Si", "Si", "C", "C", "C", "C", "Si", "Si", "Si", "Si", "C", "C", "C", "C", "Si", "Si", "Si", "Si", "C", "C", "C", "C", "Si", "Si", "Si", "Si", "C", "C", "C", "C", "Si", "Si", "Si", "Si", "C", "C", "C", "C", "Si", "Si", "Si", "Si", "C", "C", "C", "C", "Si", "Si", "Si", "Si", "P", "Fe", "Fe", "Fe", "Fe", "P", "P", "Fe", "P", "Fe", "Fe", "Fe", "Fe", "Fe", "P", "Fe", "P", "P", "Fe", "Fe", "Fe", "Fe", "Fe", "P", "Fe", "P", "P", "Fe", "Fe", "Fe", "Fe", "Fe", "P", "Fe", "P"], "cartesian_positions_angstrom": [[-6.848, -4.431, -14.31], [-4.63, -4.123, -14.326], [-2.372, -0.668, -13.696], [-2.279, -3.374, -13.251], [-3.174, -6.087, -13.228], [-7.258, -6.155, -12.685], [-4.768, -2.053, -12.649], [-6.992, -1.928, -12.312], [-3.936, -4.305, -12.195], [-6.197, -4.387, -12.136], [-4.248, -1.603, -10.422], [-1.869, -1.563, -10.306], [-7.408, -4.561, -10.312], [-4.848, -4.588, -10.231], [-4.616, 0.002, -9.355], [-1.537, -0.011, -9.279], [-1.56, -3.079, -9.229], [-4.616, -3.052, -9.217], [-6.141, -0.004, -8.224], [-6.169, -6.152, -8.172], [-6.159, -3.044, -8.156], [-3.086, -3.097, -8.138], [-6.158, -4.61, -7.087], [-6.158, -1.513, -7.087], [-3.075, -4.642, -7.087], [-3.084, -1.535, -7.08], [-4.616, -4.625, -5.992], [-7.696, -4.621, -5.989], [-1.539, -1.528, -5.989], [-4.621, -1.533, -5.986], [-4.618, -3.079, -4.907], [-1.54, -3.075, -4.907], [-1.541, 0.002, -4.898], [-4.617, 0.002, -4.898], [-3.079, -6.157, -3.81], [-6.157, -6.157, -3.81], [-6.157, -3.079, -3.81], [-3.079, -3.079, -3.81], [-3.079, -4.618, -2.721], [-6.157, -4.618, -2.721], [-6.157, -1.539, -2.721], [-3.079, -1.539, -2.721], [-4.618, -1.539, -1.633], [-1.539, -1.539, -1.633], [-4.618, -4.618, -1.633], [-7.696, -4.618, -1.633], [-4.618, -0.0, -0.544], [-1.539, -0.0, -0.544], [-4.618, -3.079, -0.544], [-1.539, -3.079, -0.544], [-3.079, -3.079, 0.544], [-6.157, -3.079, 0.544], [0.0, 0.0, 0.544], [-3.079, -0.0, 0.544], [-3.079, -1.539, 1.633], [-6.157, -1.539, 1.633], [-3.079, -4.618, 1.633], [-6.157, -4.618, 1.633], [-7.696, -4.618, 2.721], [-4.618, -4.618, 2.721], [-4.618, -1.539, 2.721], [-1.539, -1.539, 2.721], [-1.539, -3.079, 3.81], [-4.618, -3.079, 3.81], [-4.618, -0.0, 3.81], [-1.539, -0.0, 3.81], [-6.157, -6.157, 4.901], [-3.078, -6.157, 4.903], [-3.079, -3.081, 4.898], [-6.156, -3.08, 4.898], [-3.083, -1.546, 5.984], [-6.156, -1.544, 5.99], [-6.155, -4.615, 5.991], [-3.08, -4.616, 5.993], [-1.545, -1.549, 7.069], [-7.694, -4.62, 7.08], [-4.615, -1.549, 7.087], [-4.618, -4.608, 7.09], [-1.545, -0.009, 8.145], [-4.608, -0.006, 8.165], [-1.542, -3.081, 8.168], [-4.618, -3.072, 8.209], [-0.011, -0.021, 9.221], [-6.139, -6.163, 9.258], [-6.189, -3.072, 9.287], [-3.05, -3.083, 9.295], [-3.096, -4.677, 10.309], [-6.173, -1.52, 10.356], [-6.174, -4.614, 10.359], [-3.022, -1.52, 10.385], [-7.714, -4.955, 11.402], [-4.613, -1.582, 11.422], [-4.612, -4.548, 11.459], [-1.482, -1.221, 11.549], [-2.193, -3.357, 12.782], [-4.602, -0.279, 13.234], [-4.298, -2.93, 13.222], [-4.939, -5.688, 13.367], [-6.948, -1.94, 13.679], [-2.932, -1.368, 14.167], [-5.948, -3.887, 14.354], [-1.905, -4.185, 14.759], [-3.12, -6.082, 14.645], [-6.581, -5.933, 15.496], [-5.076, -1.724, 15.413], [-4.294, -4.462, 15.628], [-1.357, -1.242, 16.067], [-6.609, -3.738, 16.673], [-2.727, -3.16, 16.52], [-8.493, -5.575, 16.959], [-5.217, -5.618, 17.17], [-5.739, -1.899, 17.533], [-3.526, -1.361, 17.486], [-4.497, -3.7, 18.163], [-1.062, -0.71, 18.581], [-2.023, -3.333, 18.543], [-6.652, -5.288, 18.788], [-2.738, -5.34, 19.309], [-5.006, -1.481, 19.682], [-2.862, -1.451, 19.682], [-5.821, -3.692, 20.01], [-3.545, -3.693, 20.507], [-5.061, -5.719, 20.716], [-7.277, -2.269, 20.812], [-7.551, -5.217, 21.15], [-3.456, -1.434, 21.896], [-5.755, -0.993, 21.745], [-5.414, -3.484, 22.22], [-2.376, -3.487, 22.325]]}, "structure_relaxed_in_r2scan": {"lattice_angstrom": [[-6.157, 0.0, 0.0], [-3.079, -6.157, 0.0], [1.218, -0.31, 37.617]], "species": ["P", "Fe", "Fe", "Fe", "Fe", "P", "Fe", "P", "P", "Fe", "Si", "Si", "Si", "Si", "C", "C", "C", "C", "Si", "Si", "Si", "Si", "C", "C", "C", "C", "Si", "Si", "Si", "Si", "C", "C", "C", "C", "Si", "Si", "Si", "Si", "C", "C", "C", "C", "Si", "Si", "Si", "Si", "C", "C", "C", "C", "Si", "Si", "Si", "Si", "C", "C", "C", "C", "Si", "Si", "Si", "Si", "C", "C", "C", "C", "Si", "Si", "Si", "Si", "C", "C", "C", "C", "Si", "Si", "Si", "Si", "C", "C", "C", "C", "Si", "Si", "Si", "Si", "C", "C", "C", "C", "Si", "Si", "Si", "Si", "P", "Fe", "Fe", "Fe", "Fe", "P", "P", "Fe", "P", "Fe", "Fe", "Fe", "Fe", "Fe", "P", "Fe", "P", "P", "Fe", "Fe", "Fe", "Fe", "Fe", "P", "Fe", "P", "P", "Fe", "Fe", "Fe", "Fe", "Fe", "P", "Fe", "P"], "cartesian_positions_angstrom": [[-7.002, -4.633, -14.426], [-4.778, -4.298, -14.468], [-2.648, -0.554, -13.896], [-2.404, -3.423, -13.481], [-3.364, -6.194, -13.313], [-7.524, -6.185, -12.528], [-4.844, -2.155, -12.827], [-7.136, -2.038, -12.375], [-4.041, -4.364, -12.287], [-6.356, -4.394, -12.229], [-4.251, -1.58, -10.398], [-1.862, -1.577, -10.303], [-7.381, -4.578, -10.288], [-4.869, -4.592, -10.266], [-4.605, -0.006, -9.321], [-1.531, -0.012, -9.293], [-1.555, -3.083, -9.225], [-4.622, -3.058, -9.237], [-6.14, -0.003, -8.223], [-6.157, -6.16, -8.167], [-6.157, -3.041, -8.158], [-3.088, -3.105, -8.15], [-6.154, -4.611, -7.089], [-6.159, -1.515, -7.084], [-3.078, -4.641, -7.086], [-3.082, -1.542, -7.081], [-4.616, -4.624, -5.992], [-7.696, -4.621, -5.993], [-1.54, -1.531, -5.99], [-4.619, -1.534, -5.989], [-4.618, -3.079, -4.906], [-1.539, -3.077, -4.907], [-1.541, 0.001, -4.898], [-4.616, 0.002, -4.9], [-3.079, -6.157, -3.81], [-6.157, -6.157, -3.81], [-6.157, -3.079, -3.81], [-3.079, -3.079, -3.81], [-3.079, -4.618, -2.721], [-6.157, -4.618, -2.721], [-6.157, -1.539, -2.721], [-3.079, -1.539, -2.721], [-4.618, -1.539, -1.633], [-1.539, -1.539, -1.633], [-4.618, -4.618, -1.633], [-7.696, -4.618, -1.633], [-4.618, 0.0, -0.544], [-1.539, 0.0, -0.544], [-4.618, -3.079, -0.544], [-1.539, -3.079, -0.544], [-3.079, -3.079, 0.544], [-6.157, -3.079, 0.544], [0.0, 0.0, 0.544], [-3.079, 0.0, 0.544], [-3.079, -1.539, 1.633], [-6.157, -1.539, 1.633], [-3.079, -4.618, 1.633], [-6.157, -4.618, 1.633], [-7.696, -4.618, 2.721], [-4.618, -4.618, 2.721], [-4.618, -1.539, 2.721], [-1.539, -1.539, 2.721], [-1.539, -3.079, 3.81], [-4.618, -3.079, 3.81], [-4.618, 0.0, 3.81], [-1.539, 0.0, 3.81], [-6.157, -6.158, 4.905], [-3.079, -6.154, 4.905], [-3.08, -3.078, 4.9], [-6.156, -3.079, 4.902], [-3.081, -1.544, 5.991], [-6.157, -1.541, 5.989], [-6.158, -4.616, 5.993], [-3.081, -4.611, 5.994], [-1.541, -1.546, 7.078], [-7.698, -4.614, 7.084], [-4.618, -1.545, 7.089], [-4.619, -4.608, 7.091], [-1.543, -0.006, 8.151], [-4.615, 0.001, 8.164], [-1.543, -3.08, 8.176], [-4.618, -3.071, 8.205], [-0.01, -0.018, 9.234], [-6.147, -6.149, 9.247], [-6.181, -3.076, 9.291], [-3.058, -3.076, 9.295], [-3.084, -4.666, 10.327], [-6.176, -1.531, 10.371], [-6.14, -4.617, 10.368], [-3.07, -1.501, 10.358], [-7.688, -4.938, 11.395], [-4.625, -1.576, 11.47], [-4.588, -4.57, 11.493], [-1.535, -1.248, 11.493], [-2.071, -3.19, 12.647], [-4.593, -0.223, 13.296], [-4.182, -2.999, 13.326], [-4.766, -5.787, 13.507], [-6.618, -1.75, 13.885], [-2.922, -1.348, 14.257], [-5.866, -3.843, 14.471], [-1.96, -3.527, 14.809], [-2.853, -5.823, 14.931], [-6.655, -5.72, 15.473], [-4.878, -1.762, 15.7], [-4.217, -4.38, 15.843], [-1.403, -1.036, 16.125], [-6.598, -3.434, 16.801], [-2.823, -2.935, 16.822], [-8.34, -5.298, 17.279], [-5.499, -5.371, 17.337], [-5.816, -1.502, 17.852], [-3.567, -1.087, 17.821], [-4.531, -3.479, 18.466], [-1.136, -0.203, 18.826], [-1.753, -2.807, 18.903], [-6.637, -5.001, 19.228], [-2.778, -4.874, 19.601], [-5.064, -0.924, 20.08], [-2.9, -0.95, 20.018], [-5.844, -3.16, 20.404], [-3.548, -3.054, 20.82], [-4.848, -5.25, 21.082], [-7.318, -1.708, 21.189], [-7.575, -4.545, 21.539], [-3.52, -0.773, 22.305], [-5.838, -0.328, 22.187], [-5.234, -2.638, 22.71], [-2.471, -2.714, 22.75]]}}], "notes_on_the_results": {"notes": ["in the cell the relaxation counts as settled only because its last two steps gained under 0.03 eV, so its energy could fall further", "the search could add or remove atoms at the chemical potentials given, as if from a reservoir, and the interface energy includes what that gained; had the two crystals been their only source, with pure elements left over, the same cells would give 2.13 J/m², or less if those elements reacted in turn", "the learned potential has no spin; in r²SCAN the moments were started parallel, and some may have turned over; no other start was tried, though another order may lie lower, and the real crystal may be antiferromagnetic or nonmagnetic"]}, "run_times": ["structure search with the learned potential PET-MAD (129 atoms): 1,044 s on 16 vCPUs (AMD EPYC).", "r²SCAN relaxation in our DFT code (129 atoms): 4,419 s on 16 vCPUs (Intel Xeon).", "r²SCAN relaxation of a contact's cell in our DFT code, 2 runs (129 atoms): 153 to 273 s each on 32 vCPUs (AMD EPYC, Intel Xeon).", "r²SCAN single point of a contact's cell in our DFT code (129 atoms): 362 s on 60 vCPUs (AMD EPYC).", "r²SCAN single point of the bulk semiconductor in our DFT code (2 atoms): 4 s on 16 vCPUs (Intel Xeon).", "r²SCAN single points of the bulk references in our DFT code, 3 runs (2 to 9 atoms): 7 to 54 s each on 8 vCPUs (AMD EPYC, Intel Xeon).", "r²SCAN single points of the bulk references in our DFT code, 3 runs (1 to 4 atoms): 3 to 6 s each on 16 vCPUs (AMD EPYC).", "r²SCAN relaxation of the bulk contact, strained and unstrained, in our DFT code (9 atoms): 985 s on 4 vCPUs (AMD EPYC)."]}